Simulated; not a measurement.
{"material": "amorphous Ti₀.₉Sc₀.₁O₁.₉₅ on GaAs", "family": "amorphous insulators on silicon, germanium and other cubic channels", "design": {"channel": "GaAs", "host": "Ti", "guest": "Sc", "share": 0.1, "nitrogen": 0}, "what": "one periodic stack of amorphous Ti₀.₉Sc₀.₁O₁.₉₅ and GaAs(001), with two interfaces", "formula": "Ga48Sc4Ti40As40O98", "method": "A stack is periodic, with two abrupt interfaces on GaAs(001), and has no native oxide, interlayer, hydrogen or fixed charge. Both of the channel's faces end in Ga. The insulator has just enough extra anions to take the electrons of the faces' cut bonds. The insulator was melted and quenched between the faces by the learned potential PET-MAD, with every mass set to 25 u, under restraints that keep the channel whole, its back bonds free of anions, the anions apart and the film unpolarised. Then r²SCAN relaxed it for up to about eight steps at one k-point, with the channel's inner planes held, and lined up the two sides by the potentials at their atoms. The insulator's edges are medians over 6 cells of the glass alone, which PET-MAD quenched and r²SCAN relaxed. They are from PBE0 with 1/ε∞ of exact exchange, in one snapshot of PET-MAD's zero-point and 300 K vibrations. The channel's edges are HSE06's at r²SCAN's lattice, with the valence edge raised as spin–orbit coupling raises r²SCAN's. The code is our DFT code, but for the channel's lattice and spin–orbit shift and the glass's ε∞, which are VASP's.", "check_against_measurements": {"summary": "This method failed its check, against internal photoemission from one group on 12 channels and photoemission from seven groups on silicon. Between channels, a change in the insulator's conduction edge over the channel's valence edge was 0.68 eV off (root mean square), where 0.5 was allowed and predicting no change gives 0.70. A change of insulator was 0.69 eV off for electrons, against 0.64, and 0.87 for holes, against 0.92. Without silica, both were about twice as far off as predicting no change. Against internal photoemission, the conduction edges of insulators other than silica lay 0.5 eV too low on silicon, on average, and 0.5 eV too high on germanium. Barriers for holes were 0.7 eV too high on average, and Al₂O₃'s and HfO₂'s on silicon 0.9 to 2.3 eV too high. Nine of the alloy channels weren't compared, SiGe among them. The channel's gap, which the barrier for electrons subtracts, is unchecked, as are the density, the permittivity and the bonds.", "properties": {}}, "caveats": ["The potential feels no long-range field, and it sets where the ions near the interface end up, and so the interface's dipole. Melting eight pairs again in r²SCAN moved their mean barriers by up to 0.7 eV, and the standard errors leave that out.", "A stack has a gap if r²SCAN gives it over 0.3 eV at its one k-point. The others are averaged in, and the mean is unsound if they are the majority.", "By our own rule, a cell is partly crystallised if its cations' strongest Bragg peak is over half a perfect crystal's. Glassy ones have 0.15 to 0.4 of it, and some lie between.", "The hybrid's gaps of these glasses can miss those of real films by about 2 eV either way. Silica's is 9.9 eV against a measured 8.9 (Afanas'ev and Stesmans, 2000)."], "this_stack": {"electron_barrier_ev": 0.615, "hole_barrier_ev": 2.917, "r2scan_gap_at_one_k_point_ev": 1.126}, "mean_of_all_stacks": {"electron_barrier_ev": 0.654, "hole_barrier_ev": 2.881, "percent_with_a_gap": 100.0}, "partly_crystallised": false, "strongest_bragg_peak_of_the_cations": 0.201, "mean_atom_of_the_channel_faces": {"bonds_to_insulator_anions": 2.062, "bonds_to_insulator_cations": 0.188, "bonds_along_the_face": 0.0, "share_with_under_four_bonds": 0.0}, "largest_force_left_ev_angstrom": 0.116, "quench_ps": 14.4, "structure_from_learned_potential": {"lattice_angstrom": [[11.336, 0.0, 0.0], [0.0, 11.336, 0.0], [0.0, 0.0, 30.964]], "sites_fractional": [["Ga", 0.0119, 0.0448, 0.4584], ["Ga", 0.2352, 0.238, 0.4455], ["Ga", 0.9844, 0.4768, 0.4625], ["Ga", 0.2637, 0.7599, 0.4653], ["Ga", 0.4657, 0.9759, 0.4589], ["Ga", 0.7614, 0.2688, 0.4534], ["Ga", 0.5182, 0.5379, 0.4658], ["Ga", 0.7258, 0.7405, 0.4586], ["As", 0.1127, 0.3769, 0.4085], ["As", 0.3775, 0.1185, 0.4095], ["As", 0.1159, 0.8742, 0.4205], ["As", 0.3712, 0.6257, 0.4156], ["As", 0.6156, 0.3846, 0.416], ["As", 0.8716, 0.1294, 0.408], ["As", 0.615, 0.8754, 0.4119], ["As", 0.8741, 0.6238, 0.4174], ["Ga", 0.9974, 0.2495, 0.363], ["Ga", 0.2437, 0.992, 0.368], ["Ga", 0.9987, 0.7478, 0.3701], ["Ga", 0.2492, 0.5013, 0.3675], ["Ga", 0.5041, 0.2517, 0.3672], ["Ga", 0.7452, 0.9963, 0.3662], ["Ga", 0.4946, 0.7481, 0.3667], ["Ga", 0.7491, 0.5014, 0.3688], ["As", 0.125, 0.125, 0.3204], ["As", 0.375, 0.375, 0.3204], ["As", 0.125, 0.625, 0.3204], ["As", 0.375, 0.875, 0.3204], ["As", 0.625, 0.125, 0.3204], ["As", 0.875, 0.375, 0.3204], ["As", 0.625, 0.625, 0.3204], ["As", 0.875, 0.875, 0.3204], ["Ga", 0.0, 0.0, 0.2746], ["Ga", 0.25, 0.25, 0.2746], ["Ga", 0.0, 0.5, 0.2746], ["Ga", 0.25, 0.75, 0.2746], ["Ga", 0.5, 0.0, 0.2746], ["Ga", 0.75, 0.25, 0.2746], ["Ga", 0.5, 0.5, 0.2746], ["Ga", 0.75, 0.75, 0.2746], ["As", 0.125, 0.375, 0.2288], ["As", 0.375, 0.125, 0.2288], ["As", 0.125, 0.875, 0.2288], ["As", 0.375, 0.625, 0.2288], ["As", 0.625, 0.375, 0.2288], ["As", 0.875, 0.125, 0.2288], ["As", 0.625, 0.875, 0.2288], ["As", 0.875, 0.625, 0.2288], ["Ga", 0.0, 0.25, 0.1831], ["Ga", 0.25, 0.0, 0.1831], ["Ga", 0.0, 0.75, 0.1831], ["Ga", 0.25, 0.5, 0.1831], ["Ga", 0.5, 0.25, 0.1831], ["Ga", 0.75, 0.0, 0.1831], ["Ga", 0.5, 0.75, 0.1831], ["Ga", 0.75, 0.5, 0.1831], ["As", 0.125, 0.125, 0.1373], ["As", 0.375, 0.375, 0.1373], ["As", 0.125, 0.625, 0.1373], ["As", 0.375, 0.875, 0.1373], ["As", 0.625, 0.125, 0.1373], ["As", 0.875, 0.375, 0.1373], ["As", 0.625, 0.625, 0.1373], ["As", 0.875, 0.875, 0.1373], ["Ga", 0.9944, 0.0053, 0.0922], ["Ga", 0.2508, 0.2505, 0.0914], ["Ga", 0.9993, 0.5016, 0.0894], ["Ga", 0.2491, 0.7519, 0.0923], ["Ga", 0.5042, 0.9963, 0.09], ["Ga", 0.7559, 0.2467, 0.0906], ["Ga", 0.4968, 0.5021, 0.0942], ["Ga", 0.7475, 0.7561, 0.0907], ["As", 0.1306, 0.3774, 0.0442], ["As", 0.3754, 0.1219, 0.0456], ["As", 0.124, 0.8822, 0.0488], ["As", 0.378, 0.6292, 0.0484], ["As", 0.6237, 0.3789, 0.0508], ["As", 0.8715, 0.1177, 0.0419], ["As", 0.6341, 0.8824, 0.0405], ["As", 0.8712, 0.6342, 0.0436], ["Ga", 0.0331, 0.2159, 0.0043], ["Ga", 0.2421, 0.0034, 0.0003], ["Ga", 0.9792, 0.7877, 0.0035], ["Ga", 0.2702, 0.4979, 0.0008], ["Ga", 0.4854, 0.2727, 0.0068], ["Ga", 0.7558, 0.9972, 0.9813], ["Ga", 0.525, 0.7264, 0.0026], ["Ga", 0.7244, 0.5168, 0.0039], ["Ti", 0.4078, 0.6331, 0.8158], ["O", 0.4843, 0.2616, 0.5422], ["O", 0.0318, 0.986, 0.8893], ["O", 0.2968, 0.9059, 0.9576], ["O", 0.1106, 0.0166, 0.5739], ["Ti", 0.3461, 0.8248, 0.913], ["O", 0.1635, 0.1546, 0.6454], ["O", 0.6462, 0.1431, 0.6657], ["O", 0.8057, 0.5503, 0.8823], ["O", 0.3358, 0.9693, 0.572], ["O", 0.5041, 0.4682, 0.9012], ["Ti", 0.7334, 0.1872, 0.8928], ["Ti", 0.7884, 0.3491, 0.6328], ["O", 0.6232, 0.3626, 0.6258], ["O", 0.8698, 0.4858, 0.6374], ["O", 0.96, 0.0956, 0.513], ["O", 0.744, 0.1895, 0.5042], ["O", 0.8083, 0.4062, 0.9748], ["Ti", 0.2094, 0.6324, 0.7325], ["O", 0.0936, 0.6334, 0.5973], ["Ti", 0.5975, 0.8491, 0.7644], ["O", 0.535, 0.6944, 0.7869], ["O", 0.6385, 0.9042, 0.8182], ["O", 0.0583, 0.5913, 0.7726], ["O", 0.6437, 0.9276, 0.9425], ["O", 0.047, 0.2641, 0.5596], ["O", 0.5757, 0.8731, 0.66], ["Ti", 0.1624, 0.1938, 0.9169], ["O", 0.1551, 0.1222, 0.4764], ["O", 0.3381, 0.7522, 0.6065], ["Sc", 0.8, 0.1347, 0.7008], ["O", 0.7512, 0.3264, 0.6954], ["O", 0.2684, 0.694, 0.7922], ["O", 0.5098, 0.2978, 0.704], ["Ti", 0.6283, 0.9095, 0.8874], ["O", 0.0708, 0.2105, 0.8684], ["O", 0.506, 0.1092, 0.6088], ["O", 0.453, 0.9212, 0.885], ["O", 0.0104, 0.3404, 0.7311], ["O", 0.5114, 0.2345, 0.949], ["O", 0.3925, 0.3999, 0.9836], ["Ti", 0.8777, 0.2385, 0.5302], ["O", 0.8811, 0.5831, 0.7246], ["O", 0.1895, 0.968, 0.7374], ["O", 0.9125, 0.0054, 0.7953], ["Ti", 0.6367, 0.0057, 0.6337], ["Sc", 0.189, 0.7282, 0.6406], ["O", 0.0879, 0.6427, 0.6886], ["Ti", 0.781, 0.8441, 0.695], ["O", 0.6651, 0.3076, 0.8513], ["O", 0.13, 0.8879, 0.6436], ["O", 0.5253, 0.0323, 0.5127], ["Ti", 0.5411, 0.6266, 0.9124], ["O", 0.4367, 0.264, 0.8678], ["Ti", 0.418, 0.8566, 0.6829], ["O", 0.0037, 0.5288, 0.938], ["O", 0.7117, 0.9554, 0.7411], ["Ti", 0.9981, 0.0855, 0.8443], ["O", 0.2756, 0.193, 0.562], ["O", 0.2877, 0.0984, 0.8972], ["Ti", 0.4151, 0.3419, 0.9242], ["O", 0.0524, 0.7658, 0.9501], ["Ti", 0.8096, 0.7007, 0.8627], ["O", 0.3948, 0.477, 0.8093], ["Ti", 0.6655, 0.5849, 0.7668], ["O", 0.752, 0.8537, 0.5007], ["O", 0.4616, 0.896, 0.7387], ["Ti", 0.5216, 0.2591, 0.6462], ["O", 0.821, 0.6818, 0.8035], ["O", 0.5342, 0.8159, 0.5534], ["O", 0.2512, 0.7057, 0.5241], ["O", 0.7246, 0.1872, 0.7601], ["O", 0.6087, 0.0798, 0.8719], ["Sc", 0.3846, 0.362, 0.7458], ["O", 0.9729, 0.7274, 0.8754], ["Ti", 0.9466, 0.4513, 0.7633], ["Ti", 0.1418, 0.7126, 0.8337], ["O", 0.9848, 0.0962, 0.7164], ["O", 0.8127, 0.2886, 0.5802], ["O", 0.0482, 0.8078, 0.7942], ["Ti", 0.9445, 0.7144, 0.7647], ["O", 0.298, 0.3366, 0.4847], ["O", 0.7643, 0.1297, 0.9446], ["Ti", 0.2178, 0.3018, 0.6119], ["O", 0.1443, 0.5778, 0.8621], ["O", 0.8349, 0.1183, 0.8551], ["Ti", 0.3732, 0.8186, 0.5553], ["O", 0.8897, 0.3543, 0.4836], ["Ti", 0.3686, 0.3738, 0.5328], ["O", 0.3643, 0.3059, 0.6333], ["Ti", 0.9318, 0.6065, 0.6672], ["O", 0.2084, 0.7899, 0.8803], ["Ti", 0.1626, 0.5783, 0.5499], ["O", 0.7898, 0.9767, 0.6626], ["O", 0.2519, 0.3209, 0.9219], ["O", 0.2441, 0.4389, 0.5705], ["O", 0.8411, 0.731, 0.657], ["Ti", 0.1123, 0.6278, 0.9196], ["O", 0.5217, 0.3039, 0.7847], ["O", 0.7689, 0.4356, 0.7737], ["Ti", 0.523, 0.3805, 0.8351], ["O", 0.4165, 0.6751, 0.8723], ["Sc", 0.7426, 0.047, 0.8006], ["O", 0.705, 0.9869, 0.5813], ["O", 0.0629, 0.5399, 0.5083], ["O", 0.4529, 0.7325, 0.9475], ["O", 0.8067, 0.8665, 0.8849], ["Ti", 0.4227, 0.0923, 0.8662], ["O", 0.3464, 0.9754, 0.6614], ["O", 0.0163, 0.2771, 0.9494], ["O", 0.1144, 0.0784, 0.7993], ["O", 0.3691, 0.8691, 0.487], ["O", 0.2785, 0.2225, 0.7476], ["O", 0.9253, 0.8443, 0.7267], ["Ti", 0.9155, 0.396, 0.9344], ["O", 0.5777, 0.495, 0.7364], ["O", 0.3764, 0.0619, 0.8129], ["O", 0.9074, 0.2305, 0.6552], ["Ti", 0.4333, 0.1177, 0.5569], ["O", 0.6888, 0.7339, 0.7321], ["O", 0.1455, 0.1163, 0.9752], ["O", 0.6445, 0.7244, 0.8846], ["Ti", 0.6433, 0.92, 0.5342], ["Ti", 0.9543, 0.8645, 0.9127], ["O", 0.2773, 0.4992, 0.7289], ["O", 0.4464, 0.5007, 0.5165], ["O", 0.2329, 0.5868, 0.9532], ["Ti", 0.048, 0.2439, 0.6805], ["Ti", 0.1172, 0.1384, 0.5383], ["O", 0.6376, 0.6281, 0.4824], ["Ti", 0.2081, 0.0051, 0.6212], ["O", 0.9383, 0.4159, 0.8199], ["O", 0.6195, 0.6098, 0.9717], ["Ti", 0.0309, 0.979, 0.7516], ["O", 0.1177, 0.3675, 0.6513], ["O", 0.8862, 0.8972, 0.9697], ["O", 0.3034, 0.7311, 0.6969], ["Ti", 0.2587, 0.0817, 0.7712], ["Ti", 0.6547, 0.3288, 0.7403], ["O", 0.8379, 0.3257, 0.8898], ["Ti", 0.7842, 0.4269, 0.8416], ["O", 0.631, 0.5169, 0.8257]]}, "structure_after_r2scan": {"lattice_angstrom": [[11.336, 0.0, 0.0], [0.0, 11.336, 0.0], [0.0, 0.0, 30.964]], "sites_fractional": [["Ga", 0.0159, 0.0472, 0.4578], ["Ga", 0.2415, 0.237, 0.4458], ["Ga", 0.9872, 0.4733, 0.4627], ["Ga", 0.258, 0.7577, 0.4607], ["Ga", 0.4685, 0.9676, 0.4578], ["Ga", 0.7605, 0.269, 0.448], ["Ga", 0.5195, 0.5341, 0.4637], ["Ga", 0.7301, 0.7348, 0.4558], ["As", 0.1166, 0.375, 0.4093], ["As", 0.3813, 0.116, 0.4097], ["As", 0.1146, 0.8765, 0.4187], ["As", 0.3711, 0.6234, 0.4143], ["As", 0.614, 0.3846, 0.4135], ["As", 0.8737, 0.1269, 0.4069], ["As", 0.6167, 0.8711, 0.4108], ["As", 0.8802, 0.6215, 0.4166], ["Ga", 0.9992, 0.2508, 0.363], ["Ga", 0.2449, 0.9934, 0.3675], ["Ga", 0.9992, 0.7482, 0.3688], ["Ga", 0.2493, 0.4999, 0.3668], ["Ga", 0.5032, 0.2504, 0.3662], ["Ga", 0.7443, 0.9948, 0.3657], ["Ga", 0.4939, 0.7459, 0.3659], ["Ga", 0.751, 0.5019, 0.3682], ["As", 0.125, 0.125, 0.3204], ["As", 0.375, 0.375, 0.3204], ["As", 0.125, 0.625, 0.3204], ["As", 0.375, 0.875, 0.3204], ["As", 0.625, 0.125, 0.3204], ["As", 0.875, 0.375, 0.3204], ["As", 0.625, 0.625, 0.3204], ["As", 0.875, 0.875, 0.3204], ["Ga", 0.0, 0.0, 0.2746], ["Ga", 0.25, 0.25, 0.2746], ["Ga", 0.0, 0.5, 0.2746], ["Ga", 0.25, 0.75, 0.2746], ["Ga", 0.5, 0.0, 0.2746], ["Ga", 0.75, 0.25, 0.2746], ["Ga", 0.5, 0.5, 0.2746], ["Ga", 0.75, 0.75, 0.2746], ["As", 0.125, 0.375, 0.2288], ["As", 0.375, 0.125, 0.2288], ["As", 0.125, 0.875, 0.2288], ["As", 0.375, 0.625, 0.2288], ["As", 0.625, 0.375, 0.2288], ["As", 0.875, 0.125, 0.2288], ["As", 0.625, 0.875, 0.2288], ["As", 0.875, 0.625, 0.2288], ["Ga", 0.0, 0.25, 0.1831], ["Ga", 0.25, 0.0, 0.1831], ["Ga", 0.0, 0.75, 0.1831], ["Ga", 0.25, 0.5, 0.1831], ["Ga", 0.5, 0.25, 0.1831], ["Ga", 0.75, 0.0, 0.1831], ["Ga", 0.5, 0.75, 0.1831], ["Ga", 0.75, 0.5, 0.1831], ["As", 0.125, 0.125, 0.1373], ["As", 0.375, 0.375, 0.1373], ["As", 0.125, 0.625, 0.1373], ["As", 0.375, 0.875, 0.1373], ["As", 0.625, 0.125, 0.1373], ["As", 0.875, 0.375, 0.1373], ["As", 0.625, 0.625, 0.1373], ["As", 0.875, 0.875, 0.1373], ["Ga", 0.9946, 0.0055, 0.0919], ["Ga", 0.2504, 0.2507, 0.0915], ["Ga", 0.0009, 0.4999, 0.0897], ["Ga", 0.2502, 0.751, 0.0924], ["Ga", 0.5037, 0.9962, 0.0903], ["Ga", 0.7572, 0.245, 0.0908], ["Ga", 0.4981, 0.5008, 0.0939], ["Ga", 0.7491, 0.7537, 0.0908], ["As", 0.1321, 0.3775, 0.0433], ["As", 0.3749, 0.1213, 0.0456], ["As", 0.1261, 0.8822, 0.0488], ["As", 0.379, 0.628, 0.0479], ["As", 0.6256, 0.3764, 0.0505], ["As", 0.8731, 0.1185, 0.0407], ["As", 0.6329, 0.8799, 0.0409], ["As", 0.8742, 0.6312, 0.0434], ["Ga", 0.0332, 0.2196, 0.0025], ["Ga", 0.2419, 0.0041, 0.9997], ["Ga", 0.9841, 0.7838, 0.0039], ["Ga", 0.2741, 0.4957, 1.0], ["Ga", 0.4871, 0.2693, 0.007], ["Ga", 0.7575, 0.9905, 0.9831], ["Ga", 0.5274, 0.7227, 0.0025], ["Ga", 0.7284, 0.5128, 0.004], ["Ti", 0.4304, 0.6194, 0.8142], ["O", 0.4924, 0.2476, 0.5398], ["O", 0.0371, 0.971, 0.8877], ["O", 0.3009, 0.905, 0.9579], ["O", 0.1173, 0.0056, 0.5706], ["Ti", 0.3501, 0.8201, 0.9147], ["O", 0.1668, 0.1409, 0.6436], ["O", 0.6507, 0.1247, 0.6654], ["O", 0.819, 0.5331, 0.8824], ["O", 0.3419, 0.9486, 0.5733], ["O", 0.5171, 0.4585, 0.9004], ["Ti", 0.7465, 0.178, 0.8924], ["Ti", 0.7945, 0.3327, 0.6317], ["O", 0.6309, 0.344, 0.6233], ["O", 0.8746, 0.47, 0.6378], ["O", 0.9626, 0.1047, 0.5125], ["O", 0.732, 0.1879, 0.4993], ["O", 0.8041, 0.4045, 0.9706], ["Ti", 0.2248, 0.6171, 0.7308], ["O", 0.0895, 0.6165, 0.5987], ["Ti", 0.6134, 0.84, 0.7638], ["O", 0.556, 0.6837, 0.7848], ["O", 0.6475, 0.897, 0.817], ["O", 0.0789, 0.5783, 0.771], ["O", 0.6475, 0.9175, 0.9435], ["O", 0.0817, 0.2606, 0.5687], ["O", 0.5586, 0.8615, 0.6594], ["Ti", 0.1673, 0.196, 0.9171], ["O", 0.1574, 0.1221, 0.4761], ["O", 0.3234, 0.7103, 0.5947], ["Sc", 0.8046, 0.1158, 0.6989], ["O", 0.7581, 0.3083, 0.6934], ["O", 0.29, 0.6774, 0.7905], ["O", 0.5188, 0.2868, 0.7028], ["Ti", 0.6348, 0.9035, 0.8885], ["O", 0.0771, 0.1995, 0.8684], ["O", 0.5114, 0.0952, 0.6082], ["O", 0.4582, 0.9129, 0.8856], ["O", 0.0186, 0.3233, 0.7296], ["O", 0.5118, 0.2254, 0.9495], ["O", 0.397, 0.3972, 0.9825], ["Ti", 0.8625, 0.2322, 0.5248], ["O", 0.9, 0.5707, 0.7244], ["O", 0.2056, 0.9521, 0.7396], ["O", 0.926, 0.9915, 0.795], ["Ti", 0.635, 0.9862, 0.6343], ["Sc", 0.1977, 0.7117, 0.6384], ["O", 0.1059, 0.6205, 0.6871], ["Ti", 0.8075, 0.8259, 0.6962], ["O", 0.678, 0.2931, 0.8485], ["O", 0.1405, 0.8731, 0.6404], ["O", 0.5295, 0.0149, 0.5124], ["Ti", 0.546, 0.6169, 0.9133], ["O", 0.4471, 0.2562, 0.8675], ["Ti", 0.4151, 0.8602, 0.6889], ["O", 0.0053, 0.5326, 0.9425], ["O", 0.7316, 0.9423, 0.7409], ["Ti", 0.0074, 0.0731, 0.8441], ["O", 0.2857, 0.1736, 0.5596], ["O", 0.2942, 0.0971, 0.8992], ["Ti", 0.4216, 0.3366, 0.9243], ["O", 0.062, 0.7673, 0.951], ["Ti", 0.8141, 0.6876, 0.864], ["O", 0.4102, 0.4635, 0.8079], ["Ti", 0.6837, 0.572, 0.7644], ["O", 0.7524, 0.8438, 0.4996], ["O", 0.4745, 0.8966, 0.7429], ["Ti", 0.5232, 0.2453, 0.6441], ["O", 0.8362, 0.6669, 0.8046], ["O", 0.5272, 0.7873, 0.5476], ["O", 0.2403, 0.699, 0.5175], ["O", 0.7361, 0.1729, 0.7582], ["O", 0.6163, 0.0703, 0.8742], ["Sc", 0.3975, 0.3475, 0.7452], ["O", 0.9669, 0.7155, 0.8817], ["Ti", 0.9606, 0.4367, 0.7616], ["Ti", 0.167, 0.6977, 0.8323], ["O", 0.9949, 0.079, 0.7149], ["O", 0.8242, 0.2766, 0.5784], ["O", 0.0621, 0.7903, 0.7991], ["Ti", 0.9624, 0.6984, 0.767], ["O", 0.3062, 0.3333, 0.4855], ["O", 0.7733, 0.1177, 0.9437], ["Ti", 0.2137, 0.2956, 0.6077], ["O", 0.1383, 0.5705, 0.8624], ["O", 0.8441, 0.1047, 0.8541], ["Ti", 0.3668, 0.8014, 0.5499], ["O", 0.8864, 0.3507, 0.4808], ["Ti", 0.3813, 0.3681, 0.533], ["O", 0.3736, 0.2908, 0.6274], ["Ti", 0.9498, 0.5879, 0.6651], ["O", 0.2174, 0.7777, 0.8805], ["Ti", 0.1665, 0.5727, 0.5505], ["O", 0.7909, 0.9532, 0.6619], ["O", 0.2584, 0.3233, 0.9188], ["O", 0.2538, 0.4339, 0.5694], ["O", 0.8661, 0.7173, 0.6566], ["Ti", 0.1145, 0.6269, 0.9204], ["O", 0.5348, 0.2909, 0.7835], ["O", 0.7828, 0.4217, 0.7712], ["Ti", 0.5352, 0.3661, 0.8347], ["O", 0.4276, 0.6617, 0.8701], ["Sc", 0.7558, 0.0362, 0.7997], ["O", 0.6988, 0.9585, 0.5818], ["O", 0.0649, 0.5238, 0.511], ["O", 0.4546, 0.7253, 0.9472], ["O", 0.8071, 0.8597, 0.8836], ["Ti", 0.4297, 0.0843, 0.8693], ["O", 0.3461, 0.9754, 0.663], ["O", 0.0211, 0.284, 0.9477], ["O", 0.1248, 0.0719, 0.7985], ["O", 0.3647, 0.8637, 0.484], ["O", 0.2917, 0.2082, 0.7474], ["O", 0.9503, 0.8283, 0.7284], ["Ti", 0.9163, 0.4018, 0.9321], ["O", 0.5938, 0.4843, 0.734], ["O", 0.3844, 0.0538, 0.8157], ["O", 0.9133, 0.2113, 0.6536], ["Ti", 0.4405, 0.1057, 0.5556], ["O", 0.7087, 0.7226, 0.7302], ["O", 0.1466, 0.1181, 0.9742], ["O", 0.6517, 0.7104, 0.8854], ["Ti", 0.6385, 0.8949, 0.5337], ["Ti", 0.9529, 0.8573, 0.914], ["O", 0.2967, 0.4869, 0.7257], ["O", 0.4576, 0.4943, 0.5159], ["O", 0.2389, 0.5838, 0.9517], ["Ti", 0.0552, 0.226, 0.678], ["Ti", 0.1255, 0.1334, 0.5389], ["O", 0.6454, 0.6175, 0.4776], ["Ti", 0.2168, 0.9925, 0.619], ["O", 0.9507, 0.403, 0.8183], ["O", 0.6216, 0.6056, 0.9721], ["Ti", 0.0453, 0.9699, 0.752], ["O", 0.1246, 0.3548, 0.6513], ["O", 0.8864, 0.8888, 0.9703], ["O", 0.3126, 0.7247, 0.6952], ["Ti", 0.2715, 0.0703, 0.7728], ["Ti", 0.665, 0.3149, 0.7389], ["O", 0.8499, 0.3134, 0.8879], ["Ti", 0.7963, 0.4138, 0.8399], ["O", 0.6456, 0.5035, 0.8237]]}, "definitions": "The barrier for holes is the channel's valence edge less the insulator's, and that for electrons is the insulator's conduction edge less the channel's. By our own rule, the glass's valence edge passes over one filled level for every 20 anions, which in oxides usually puts it 0.2 to 0.7 eV under the highest, and with nitrogen can put it further. Its conduction edge passes over up to as many empty levels that are spread over fewer than ten atoms.", "run_times": ["r²SCAN and HSE06 on the channel's crystal in our DFT code (8 atoms): 46 s on 16 vCPUs (Intel Xeon).", "melt, quench and vibrations of the glass with PET-MAD, 6 runs (106 atoms): 1,578 to 1,669 s each on 4 vCPUs (AMD EPYC).", "r²SCAN relaxation of the glass in our DFT code, 6 runs (106 atoms): 140 to 824 s each on 16 vCPUs (AMD EPYC, Intel Xeon).", "levels of the glass in our DFT code, once with HSE06 and twice with dielectric-dependent PBE0, 6 runs (106 atoms): 296 to 1,146 s each on 16 vCPUs (AMD EPYC, Intel Xeon).", "melt and quench of the insulator on the channel with PET-MAD, 10 runs (230 atoms): 1,142 to 4,284 s each on 16 vCPUs (AMD EPYC).", "r²SCAN relaxation of the stack in our DFT code, 10 runs (230 atoms): 232 to 884 s each on 16 vCPUs (AMD EPYC, Intel Xeon)."]}